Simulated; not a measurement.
{"formula": "La5InAl4", "space_group": "P4/mmm", "property": "plasma frequency and Fermi velocity", "method": {"name": "r²SCAN", "program": "The DFT code and BoltzTraP2 26.3.1", "known_error": "In our tests on 28 metals, its plasma frequencies missed the measured ones by 13% in the median and were mostly too high, most of all in the magnets Fe and FeSn, at 1.7 and 2.6 times the measured."}, "notes": ["BoltzTraP2 interpolated the bands from 507 irreducible k-points. The sums over the Fermi surface are at 300 K, without spin–orbit coupling. The plasma frequency is Drude's, unscreened. All electrons are taken to have one mean free path λ, which isn't calculated. Correlations that make electrons heavier are left out."], "values": {"plasma_frequency_eV": 2.9, "rms_fermi_velocity_1e5_m_per_s": 5.43, "resistivity_times_mean_free_path_1e-16_ohm_m2": 38.9, "lowest_plasma_frequency_eV": 2.58, "highest_plasma_frequency_eV": 3.04, "resistivity_times_mean_free_path_along_best_axis_1e-16_ohm_m2": 33.8, "resistivity_times_mean_free_path_along_worst_axis_1e-16_ohm_m2": 55.5}, "structure": {"cell": {"a": 3.83, "c": 19.355}, "sites": [["La", "1a", 0, 0, 0], ["La", "2g", 0, 0, 0.1954], ["La", "2g", 0, 0, 0.3925], ["In", "1d", 0.5, 0.5, 0.5], ["Al", "2h", 0.5, 0.5, 0.0976], ["Al", "2h", 0.5, 0.5, 0.2939]], "relaxed_in": "r²SCAN", "starting_structure": "a calculated one from the Alexandria database"}, "ground_state": {"method": "r²SCAN", "program": "dft", "energy_above_hull_meV_per_atom": 73, "magnetic_order": "none"}, "notes_on_the_results": {"notes": ["The plasma frequency is 3.04 eV in the ab plane and 2.58 along c, with a root mean square of 2.90. On their own k-mesh, these sums have 0.31 states per eV and atom at the Fermi level.", "The resistivity times λ is 33.8 × 10⁻¹⁶ Ω m² in the ab plane and 55.5 along c, with a harmonic mean of 38.9."]}, "run_times": {"this_property": ["r²SCAN single point with band energies (10 atoms, 162 k-points, bands at 44 k-points): 25 s on 4 vCPUs (AMD EPYC).", "r²SCAN single point with band energies, 6 runs (10 atoms, 162 k-points): from 11 s (bands at 98 k-points) to 37 s (bands at 320 k-points) on 16 vCPUs (AMD EPYC), summing to 2.4 min.", "BoltzTraP2, band interpolation and Boltzmann transport, 4 runs (10 atoms, 10 bands): from 5 s (44 irreducible k-points) to 8 s (507 irreducible k-points) on 4 vCPUs (Intel Xeon), summing to 28 s.", "Together these used 42 vCPU-minutes."]}}